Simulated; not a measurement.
{"formula": "YPdAl", "space_group": "P2_1/m", "property": "electric field gradients and quadrupole couplings", "method": {"name": "r²SCAN", "program": "our DFT code", "known_error": "In our tests on 74 crystals, 83 quadrupole couplings of various elements lay typically 10% from the measured ones, and within 25% four times in five, though small ones can be far off."}, "notes": ["The gradients are for atoms at rest. Vzz is the tensor's principal value of largest size. A coupling is the size of eQVzz/h, for the isotope's tabulated quadrupole moment Q (Stone, IAEA, INDC(NDS)-0833, 2021). A site's number counts its element's sites in the structure's order."], "caution": "Some of these results are doubtful; see the notes after them.", "values": {"sites": {"Y1": {"Vzz_1e21_V_per_m2": 4.56, "asymmetry": 0.97}, "Y2": {"Vzz_1e21_V_per_m2": 5.91, "asymmetry": 0.15}, "Y3": {"Vzz_1e21_V_per_m2": 3.63, "asymmetry": 0.19}, "Pd1": {"Vzz_1e21_V_per_m2": 13.7, "asymmetry": 0.12, "isotope": "105Pd", "quadrupole_coupling_size_MHz": 218, "highest_NQR_line_MHz": 65.3}, "Pd2": {"Vzz_1e21_V_per_m2": 13.9, "asymmetry": 0.33, "isotope": "105Pd", "quadrupole_coupling_size_MHz": 222, "highest_NQR_line_MHz": 65.4}, "Pd3": {"Vzz_1e21_V_per_m2": 8.79, "asymmetry": 0.67, "isotope": "105Pd", "quadrupole_coupling_size_MHz": 140, "highest_NQR_line_MHz": 39.2}, "Al1": {"Vzz_1e21_V_per_m2": -0.81, "asymmetry": 0.68, "Vzz_axis": "along b", "isotope": "27Al", "quadrupole_coupling_size_MHz": 2.88, "highest_NQR_line_MHz": 0.803}, "Al2": {"Vzz_1e21_V_per_m2": -0.6, "asymmetry": 0.47, "Vzz_axis": "at 66° to its shortest bond (to Pd)", "isotope": "27Al", "quadrupole_coupling_size_MHz": 2.13, "highest_NQR_line_MHz": 0.615}, "Al3": {"Vzz_1e21_V_per_m2": 1.47, "asymmetry": 0.96, "Vzz_axis": "at 87° to its shortest bond (to Pd)", "isotope": "27Al", "quadrupole_coupling_size_MHz": 5.2, "highest_NQR_line_MHz": 1.39}}}, "structure": {"cell": {"a": 7.065, "b": 4.258, "c": 11.912, "beta": 91.88}, "sites": [["Y", "2e", 0.0316, 0.25, 0.3737], ["Y", "2e", 0.156, 0.25, 0.0811], ["Y", "2e", 0.5367, 0.25, 0.2902], ["Pd", "2e", 0.2739, 0.25, 0.5741], ["Pd", "2e", 0.7311, 0.25, 0.0915], ["Pd", "2e", 0.7568, 0.25, 0.7567], ["Al", "2e", 0.1382, 0.25, 0.7991], ["Al", "2e", 0.5025, 0.25, 0.9183], ["Al", "2e", 0.6433, 0.25, 0.543]], "relaxed_in": "r²SCAN", "starting_structure": "a calculated one from the Alexandria database"}, "ground_state": {"method": "r²SCAN", "program": "our DFT code", "energy_above_hull_meV_per_atom": 21, "magnetic_order": "none"}, "notes_on_the_results": {"notes": ["By Löwdin's projections, Al1's p orbital along the axis of Vzz holds 0.86 electrons, and the two across it 0.82 each on average; Al2's p orbital along the axis of Vzz holds 0.86 electrons, and the two across it 0.78 each on average; Al3's p orbital along the axis of Vzz holds 0.74 electrons, and the two across it 0.84 each on average. These counts move charge from anions to cations, so they compare only between sites with like neighbours, and to about 0.03 electron. In our tests an imbalance of under 0.2 electron followed the gradient poorly.", "The gradient at Pd1, Pd2 and Pd3 is what is left of large parts that cancel. In our repeats of gradients over 0.3 × 10²¹ V/m² that passed our other checks, our DFT code's and VASP's sizes differed by over a quarter at 3 of 36 sites of Pd and 12 of 55 of Pt.", "At Y1, Y2, Y3, Pd1, Pd2 and Pd3, a coarser mesh of k-points may change the gradient by up to a quarter, or by 0.04 × 10²¹ V/m² where it is small.", "Where the asymmetry is near 1, Vzz's sign and axis say little.", "The remaining notes are on the crystal's structure and ground state.", "The crystal lies 21 meV per atom above another structure of this formula, one from the Materials Project in space group Pnma."]}, "run_times": {"this_property": ["Our DFT code, r²SCAN single point with electric field gradients, 2 runs (18 atoms): 22 s (240 k-points) and 51 s (528 k-points) on 16 vCPUs (Intel Xeon).", "Our DFT code, r²SCAN single point (18 atoms, 240 k-points): 36 s on 16 vCPUs (Intel Xeon).", "Together these used 29 vCPU-minutes."]}}